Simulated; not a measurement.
{"formula": "AgRuCl4", "space_group": "P-1", "property": "magnetic ground state among collinear orders", "method": {"name": "r²SCAN+rVV10", "program": "dft", "known_error": "On insulators without a U in our tests, it told rightly whether a magnet has a net moment or is an antiferromagnet in 124 of 135, missed measured ordered moments by 0.4 μB on average, and gave an order to 9 of 22 that really have none. Its competing phases and elements may have used any of our builds. Put on one zero, their energies agreed within 0.13 meV per atom in nine of ten, but about one magnetic run in fifty ended in another state."}, "notes": ["The moments are spins alone, and a site's is that within a sphere whose radius is about 0.4 of its atom's shortest bond. That holds only a third to three quarters of a 4d or 5d ion's spin.", "A label such as Cl2 counts that element's sites, in the structure's order.", "Without a U, the gap in r²SCAN+rVV10 of a compound with moments on an open d shell can be several times too narrow."], "caution": "Some of these results are doubtful; see the notes after them.", "values": {"magnetic_order": "antiferromagnetic", "kind_of_order_is_decided_in_this_method": false, "net_moment_μB_per_formula_unit": 0.0, "site_moments_μB": {"Ru": [0.66, -0.66], "Cl2": [0.04, -0.04]}, "list_of_orders": [{"order": "spins opposed in none of the Ru–Ru pairs at 3.60 Å, none at 5.85 Å and all at 6.84 Å", "energy_meV_per_magnetic_atom": -1.4}, {"order": "spins opposed in half of the Ru–Ru pairs at 3.60 Å, 3/4 at 5.85 Å and all at 6.84 Å", "energy_meV_per_magnetic_atom": -0.8}, {"order": "parallel spins", "energy_meV_per_magnetic_atom": 0}, {"order": "spins opposed in none of the Ru–Ru pairs at 3.60 Å, all at 5.85 Å and all at 6.84 Å", "energy_meV_per_magnetic_atom": 0.1}, {"order": "the ground state's order (spins opposed in all of the Ru–Ru pairs at 3.60 Å, half at 5.85 Å and none at 6.84 Å)", "energy_meV_per_magnetic_atom": 1.4}]}, "structure": {"cell": {"a": 3.583, "b": 5.857, "c": 6.883, "alpha": 76.72, "beta": 87.12, "gamma": 72.27}, "sites": [["Ag", "1a", 0, 0, 0], ["Ru", "1f", 0.5, 0, 0.5], ["Cl", "2i", 0.1321, 0.761, 0.4147], ["Cl", "2i", 0.411, 0.2422, 0.1728]], "relaxed_in": "r²SCAN+rVV10", "starting_structure": "a calculated one from the Alexandria database"}, "ground_state": {"method": "r²SCAN+rVV10", "program": "dft", "energy_above_hull_meV_per_atom": 24}, "notes_on_the_results": {"notes": ["By their coarse meshes of k-points, the list's energies can be several meV off.", "The crystal's relaxation began in space group C2/m with 6 atoms in the primitive cell, and didn't keep that symmetry.", "The magnetic order is undecided, since the lowest states are too close to rank with confidence. One of them has a net moment of 1.0 μB per formula unit, and the values are for another. Spins are opposed in all of the Ru–Ru pairs at 3.58 Å. The spins form alternating (110) layers, 3.4 Å apart.", "This is the lowest state found from 17 collinear starts. The list's distances and energies, per Ru, are from rougher runs with fewer k-points, on the structure to which parallel spins first relaxed. With the two compared states relaxed and with the full k-points, this state lies 0.3 meV per Ru below parallel spins. The order that is lowest in the list has no final run to set against this one, so the pattern of the opposed spins is in doubt. The gap depends on the order: in r²SCAN+rVV10 and on the same k-points, another state, with a net moment of 1.0 μB per formula unit, has a gap that is 0.12 eV narrower. The list leaves out further states, from +0.8 up. In the list, the states at −1.4, 0 and +0.1 are metals.", "Parallel spins gain 19.1 meV per Ru by a distortion that changes the crystal's symmetry, to which an opposed order led, and the comparison allows for that.", "The ground state leaves out spin–orbit coupling, which is strong on Ru, and can change or remove the moments, and with them the order and any gap."]}}